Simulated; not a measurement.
{"formula": "CuMnAu2O6", "space_group": "C2/c", "property": "electric field gradients and quadrupole couplings", "method": {"name": "r²SCAN+U (U = 3 eV on Cu and 1.7 eV on Mn)", "program": "dft", "known_error": "These runs use the DFT code's usual PAW data, as the ground state did."}, "notes": ["The gradients are for atoms at rest. Vzz is the tensor's principal value of largest size. A coupling is the size of eQVzz/h, for the isotope's tabulated quadrupole moment Q (Stone, IAEA, INDC(NDS)-0833, 2021). A site's number counts its element's sites in the structure's order.", "Spin–orbit coupling is left out, which can move the gradients at and beside Au. In our tests it moved some heavy elements' by next to nothing, and Bi's in Bi₂Se₃ by over half.", "The gradients are those of the magnetic state, whose order, uneven filling of the orbitals or slight distortion can give a site a gradient or an asymmetry that the structure's symmetry forbids. Where it makes a site's atoms differ, the largest is given. An NQR line leaves out the hyperfine field of that order, which would split it.", "The remaining notes are on the crystal's structure and ground state.", "In our tests on ten oxides and oxychlorides of divalent Cu, the gap in r²SCAN with a U missed measured ones by 0.4 eV on average, and was from 1.0 too narrow to 0.4 too wide.", "r²SCAN+U can choose the wrong magnetic order, or give one to a crystal that really has none.", "Where Cu is beyond divalent, the gap and the moments can be false: r²SCAN with a U gave both to LaCuO₃, whose films are paramagnetic metals (Wang et al., arXiv:2504.07369, 2025)."], "caution": "Some of these results are doubtful; see the notes after them.", "structure": {"cell": {"a": 9.844, "b": 9.395, "c": 4.982, "beta": 92.14}, "sites": [["Cu", "4e", 0, 0.0863, 0.25], ["Mn", "4e", 0, 0.5904, 0.25], ["Au", "8f", 0.2531, 0.1544, 0.7581], ["O", "8f", 0.1087, 0.2644, 0.9511], ["O", "8f", 0.1209, 0.0534, 0.5335], ["O", "8f", 0.102, 0.4451, 0.4394]], "relaxed_in": "r²SCAN+U (U = 3 eV on Cu and 1.7 eV on Mn)", "starting_structure": "a calculated one from the Alexandria database"}, "values": {"sites": {"Cu": {"Vzz_1e21_V_per_m2": 13.6, "asymmetry": 0.07, "isotope": "63Cu", "quadrupole_coupling_size_MHz": 72.4, "highest_NQR_line_MHz": 36.2}, "Mn": {"Vzz_1e21_V_per_m2": -1.6, "asymmetry": 0.7, "isotope": "55Mn", "quadrupole_coupling_size_MHz": 12.8, "highest_NQR_line_MHz": 3.55}, "Au": {"Vzz_1e21_V_per_m2": -4.68, "asymmetry": 0.86, "Vzz_axis": "at 68° to its shortest bond (to O)", "isotope": "197Au", "quadrupole_coupling_size_MHz": 61.9, "highest_NQR_line_MHz": 34.5}, "O1": {"Vzz_1e21_V_per_m2": -9.01, "asymmetry": 0.38, "isotope": "17O", "quadrupole_coupling_size_MHz": 5.58, "highest_NQR_line_MHz": 1.63}, "O2": {"Vzz_1e21_V_per_m2": 16.0, "asymmetry": 0.73, "isotope": "17O", "quadrupole_coupling_size_MHz": 9.91, "highest_NQR_line_MHz": 2.74}, "O3": {"Vzz_1e21_V_per_m2": -12.9, "asymmetry": 0.47, "isotope": "17O", "quadrupole_coupling_size_MHz": 8.01, "highest_NQR_line_MHz": 2.31}}}, "ground_state": {"method": "r²SCAN+U", "program": "dft", "energy_above_hull_meV_per_atom": 133, "magnetic_order": "antiferromagnetic"}, "notes_on_the_results": {"notes": ["By Löwdin's projections in the DFT code, Au's d orbitals hold 8.99 electrons, and dxy + dx²−y² − (dxz + dyz)/2 − dz² is −0.55, with z along the axis of Vzz. These counts move charge from anions to cations, so they compare only between sites with like neighbours, and to about 0.03 electron. A positive imbalance makes Vzz more positive, but uneven p orbitals, which aren't counted, often outweigh it.", "The gradient at Au is less sure than the known error says. Those of linear gold(I) were 11 to 38% too small, and those of square-planar gold(III) up to 1.9 mm/s off, most of all where the measured one is near zero.", "Where the asymmetry is near 1, Vzz's sign and axis say little.", "The remaining notes are on the crystal's structure and ground state.", "The electrons with a U may settle in several states, and this is the lowest that a search found in this cell.", "The ground state's band edges weren't searched for again with spin–orbit coupling, so its gap with that may be too wide."]}, "run_times": {"this_property": ["r²SCAN+U single point with electric field gradients (40 atoms, 192 k-points, spin-polarised): 6.2 min on 16 vCPUs (Intel Xeon).", "r²SCAN+U single point (40 atoms, 192 k-points, spin-polarised): 5.9 min on 16 vCPUs (AMD EPYC).", "Together these used 3.2 vCPU-hours."]}}